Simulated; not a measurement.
{"formula": "NiAl2O4", "space_group": "Cm", "property": "band gap", "method": {"name": "HSE06, without phonons or spin–orbit coupling", "program": "dft", "known_error": "In our tests on 44 magnetic insulators of 3d metals, HSE06 missed the measured gap, mostly an edge of absorption, by 0.7 eV on average, and was usually too wide."}, "notes": ["Whether the gap is direct is judged in the zone of the magnetic cell, which is twice as large as the crystal's primitive cell and folds its bands.", "Excitations within a partly filled d shell can absorb light far below this gap.", "The remaining notes are on the crystal's structure and ground state.", "r²SCAN+U can choose the wrong magnetic order, or give one to a crystal that really has none."], "caution": "The crystal's structure or ground state is in some doubt; see the notes after the results.", "values": {"band_gap_eV": 4.21, "gap_type": "direct", "least_direct_gap_eV": 4.21, "sizes_of_the_largest_moments_within_atomic_spheres_μB": {"Ni": 1.69}}, "measured": ["Measured on NiAl2O4 (spinel, Fd-3m): optical gap 3.34 eV (ceramic, 298 K, direct-transition plot, UV-Vis absorption).", "Measured on NiAl2O4 (spinel, Fd-3m): optical gap 3.34 eV (ceramic, 298 K, UV-Vis absorption)."], "structure": {"cell": {"a": 9.864, "b": 5.725, "c": 23.351, "beta": 98.43}, "sites": [["Ni", "2a", 0, 0, 0], ["Ni", "2a", 0.0091, 0, 0.5004], ["Ni", "2a", 0.0842, 0, 0.2251], ["Ni", "2a", 0.1995, 0, 0.0996], ["Ni", "2a", 0.2073, 0, 0.6002], ["Ni", "2a", 0.4053, 0, 0.7001], ["Ni", "2a", 0.6034, 0, 0.8], ["Ni", "2a", 0.6102, 0, 0.3007], ["Ni", "2a", 0.8017, 0, 0.8997], ["Ni", "2a", 0.8107, 0, 0.4], ["Al", "2a", 0.1408, 0, 0.3733], ["Al", "2a", 0.2731, 0, 0.8263], ["Al", "2a", 0.3303, 0, 0.9734], ["Al", "2a", 0.4084, 0, 0.2025], ["Al", "2a", 0.4812, 0, 0.4278], ["Al", "2a", 0.5372, 0, 0.5736], ["Al", "2a", 0.6691, 0, 0.025], ["Al", "2a", 0.7359, 0, 0.1762], ["Al", "2a", 0.877, 0, 0.6267], ["Al", "2a", 0.9334, 0, 0.7733], ["Al", "4b", 0.0515, 0.2499, 0.8996], ["Al", "4b", 0.1552, 0.25, 0.7], ["Al", "4b", 0.2589, 0.2502, 0.5002], ["Al", "4b", 0.3626, 0.2484, 0.3009], ["Al", "4b", 0.4504, 0.2521, 0.0993], ["O", "2a", 0.0351, 0, 0.1404], ["O", "2a", 0.0598, 0, 0.6541], ["O", "2a", 0.1474, 0, 0.9464], ["O", "2a", 0.1681, 0, 0.4525], ["O", "2a", 0.2459, 0, 0.7478], ["O", "2a", 0.281, 0, 0.2545], ["O", "2a", 0.3544, 0, 0.5466], ["O", "2a", 0.3601, 0, 0.0528], ["O", "2a", 0.4542, 0, 0.3502], ["O", "2a", 0.4557, 0, 0.8537], ["O", "2a", 0.5455, 0, 0.1496], ["O", "2a", 0.5646, 0, 0.6525], ["O", "2a", 0.6418, 0, 0.9467], ["O", "2a", 0.6643, 0, 0.4545], ["O", "2a", 0.7507, 0, 0.7465], ["O", "2a", 0.7692, 0, 0.2535], ["O", "2a", 0.8499, 0, 0.5482], ["O", "2a", 0.8491, 0, 0.0532], ["O", "2a", 0.9587, 0, 0.3453], ["O", "2a", 0.9611, 0, 0.8523], ["O", "4b", 0.0144, 0.2471, 0.7469], ["O", "4b", 0.091, 0.2548, 0.0527], ["O", "4b", 0.1181, 0.253, 0.5472], ["O", "4b", 0.1927, 0.2468, 0.8533], ["O", "4b", 0.2209, 0.2468, 0.3468], ["O", "4b", 0.2964, 0.2531, 0.6536], ["O", "4b", 0.3146, 0.239, 0.1509], ["O", "4b", 0.4, 0.2478, 0.4539], ["O", "4b", 0.4108, 0.2473, 0.9468], ["O", "4b", 0.4923, 0.2301, 0.2508]], "relaxed_in": "r²SCAN+U (U = 2.4 eV on Ni)", "starting_structure": "a calculated one from the Materials Project"}, "ground_state": {"method": "r²SCAN+U", "program": "dft", "energy_above_hull_meV_per_atom": 25, "band_gap_eV": 3.04, "magnetic_order": "antiferromagnetic"}, "notes_on_the_results": {"notes": ["The remaining notes are on the crystal's structure and ground state.", "The crystal lies 25 meV per atom above another structure of this formula, one from OQMD in space group P4_122."]}, "run_times": {"this_property": ["HSE06 single point with band energies (140 atoms, 6 k-points, bands at 3 k-points, spin-polarised): 6.0 min on 32 vCPUs (AMD EPYC)."]}}